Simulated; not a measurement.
{"material": "amorphous Hf₅₂Si₄₈ oxide", "family": "amorphous high-κ oxides", "design": {"base": "Hf", "second": "Si", "second_percent": 48, "third": null, "third_percent": 0, "fourth": null, "fourth_percent": 0, "nitrogen": 0}, "nominal_atomic_percent": {"Hf": 17.33, "O": 66.67, "Si": 16.0}, "method": "One cell of this glass, which learned potentials quenched from the melt and DFT then relaxed. One cell's values scatter about the glass's. Springs kept the hot anions from pairing. So fast a quench leaves more disorder than a real glass has, and the composition may really crystallise or unmix. VASP then calculated the cells in r²SCAN+rVV10 at one k-point, without spin. A cell counts as relaxed if no force is over 0.15 eV/Å. A learned potential proposes how the ions follow a strain or a field, and directions in which it slides are pinned. That can leave one cell's modulus a fifth too high. The moduli are Voigt's averages, an upper bound. Neighbours are counted within 1.32 times the cation's usual distance to its three nearest anions, and their means are over the cations. The mean bond length averages each kind of bond's median. The formation energy is from the elements' crystals and molecules, whose runs had their own cutoff and k-meshes, with no correction. The electrons' responses are plain r²SCAN's. The spectrum is of independent electrons on a finer mesh, with the empty bands raised by HSE06's shift. Tauc's line is fitted where α is 30,000 to 200,000 per cm, and no gap is given where it ends well below the cells' lowest transitions. The index is at 633 nm, from ε∞ in a finite field, with that spectrum's dispersion.", "check_against_measurements": {"summary": "Against measurements on dense films and bulk glasses of oxides and oxynitrides, this method's mean error, and its root-mean-square error in a change, were: density 1% low and 5% (45 cases); Young's modulus 18% low and 21% (29 cases); index 1% high and 3% (34 cases); dielectric constant κ 3% low and 37% (76 cases); Tauc gap 13% low and 23% (31 cases, and 1 with no value). Over amorphous materials of all sorts, they were 1% high and 2% for 50 bond lengths, and 1% high and 13% for 53 coordination numbers. No formation energy or thermal conductivity was compared.", "properties": {"density": {"bar": "met", "least_change_taken_as_resolved": "12%"}, "Young's modulus": {"bar": "missed, with an error in a change of 21% (23% among films), against a bar of 11% and 64% for predicting no change", "least_change_taken_as_resolved": "26%"}, "refractive index": {"bar": "missed, with an error in a change of 4.1% among films, against a bar of 3.5% and 19% for predicting no change", "least_change_taken_as_resolved": "7%"}, "dielectric constant κ": {"bar": "missed, with an error in a change of 37% (45% among films), against a bar of 15% and 90% for predicting no change", "least_change_taken_as_resolved": "57%"}, "Tauc gap": {"bar": "missed, with an error in a change of 23%, against a bar of 9% and 39% for predicting no change", "least_change_taken_as_resolved": "26%"}, "mean bond length": {"bar": "missed, with an error in a change of 2.7% among films, against a bar of 2% and 22% for predicting no change", "least_change_taken_as_resolved": "4%"}, "mean coordination number": {"bar": "missed, with an error in a change of 13% (15% among films), against a bar of 10% and 69% for predicting no change", "least_change_taken_as_resolved": "17%"}}}, "atoms_in_the_cell": {"Hf": 17, "O": 66, "Si": 16}, "density_g_per_cm3": 5.713, "youngs_modulus_gpa": 104.501, "mean_coordination": 5.121, "mean_bond_length_angstrom": 1.923, "formation_energy_ev_per_atom": -3.312, "bulk_modulus_gpa": 71.716, "shear_modulus_gpa": 41.563, "failures": [], "structure_from_the_learned_potential": {"cubic_cell_side_angstrom": 11.028, "positions_angstrom": {"Hf": [[6.162, 2.313, 8.467], [2.866, 2.887, 8.786], [10.885, 7.521, 0.748], [7.403, 2.121, 3.195], [7.716, 5.017, 4.033], [6.229, 10.616, 1.448], [1.463, 9.958, 2.324], [8.309, 5.368, 10.159], [9.151, 2.532, 9.182], [3.896, 8.96, 5.126], [1.782, 6.022, 6.679], [9.591, 0.168, 1.472], [2.669, 6.623, 3.048], [4.283, 0.906, 6.214], [4.701, 4.015, 5.199], [9.842, 3.93, 1.664], [2.412, 8.343, 9.698]], "O": [[9.401, 9.732, 9.12], [4.238, 6.583, 10.274], [0.75, 0.489, 1.209], [1.428, 9.496, 8.457], [5.817, 8.972, 2.364], [8.728, 7.233, 9.499], [4.568, 4.368, 0.808], [4.041, 9.286, 9.271], [10.798, 2.597, 8.02], [4.687, 6.785, 1.678], [1.364, 5.996, 4.543], [3.692, 4.769, 3.415], [6.65, 5.889, 0.086], [0.496, 10.295, 6.053], [4.573, 2.219, 9.536], [10.199, 7.96, 7.332], [10.138, 1.257, 10.648], [10.831, 10.54, 3.515], [7.236, 1.248, 4.975], [4.159, 4.498, 8.632], [4.474, 7.295, 3.972], [5.459, 1.28, 2.398], [2.243, 5.325, 1.542], [0.495, 3.138, 0.961], [7.006, 6.721, 3.201], [8.947, 3.554, 10.962], [9.753, 4.68, 8.788], [1.971, 8.071, 6.204], [1.505, 4.569, 8.345], [3.019, 0.128, 2.673], [0.218, 7.718, 9.759], [7.878, 4.024, 2.323], [0.001, 5.032, 6.475], [7.815, 0.176, 2.521], [5.369, 2.697, 6.634], [1.755, 1.851, 10.075], [5.742, 6.49, 8.069], [0.5, 7.092, 2.625], [9.946, 7.212, 4.855], [9.795, 1.085, 5.463], [6.227, 5.522, 5.638], [5.314, 0.287, 7.936], [7.82, 7.363, 6.432], [10.316, 9.257, 1.33], [7.296, 3.782, 9.163], [5.324, 8.142, 6.208], [3.401, 5.229, 6.084], [3.918, 2.106, 4.452], [6.76, 9.524, 9.075], [8.566, 3.34, 4.883], [8.026, 10.346, 0.269], [2.449, 8.669, 3.542], [9.405, 2.015, 2.373], [3.036, 10.272, 6.517], [9.12, 9.558, 5.451], [7.73, 0.95, 9.355], [2.919, 6.881, 8.302], [9.72, 5.894, 0.694], [3.124, 2.605, 2.009], [9.928, 5.136, 3.433], [6.147, 3.688, 3.885], [5.359, 10.879, 10.734], [4.793, 10.605, 4.76], [2.821, 1.925, 7.117], [8.166, 2.226, 7.308], [1.85, 8.519, 0.695]], "Si": [[3.368, 4.186, 1.896], [9.22, 8.053, 6.028], [5.112, 5.84, 0.413], [8.006, 10.385, 9.655], [9.874, 8.17, 8.913], [10.299, 10.646, 5.075], [6.252, 6.894, 6.569], [4.31, 6.055, 8.708], [1.631, 9.54, 6.872], [8.458, 1.967, 5.765], [5.301, 10.275, 9.22], [3.876, 1.477, 2.923], [10.999, 4.195, 7.858], [5.647, 7.451, 2.843], [10.897, 6.31, 3.938], [0.64, 1.75, 0.16]]}}, "structure_relaxed_by_dft": {"cubic_cell_side_angstrom": 10.968, "positions_angstrom": {"Hf": [[6.011, 2.46, 8.429], [2.779, 2.819, 8.706], [10.756, 7.43, 0.632], [7.319, 2.1, 3.184], [7.645, 4.987, 4.02], [6.19, 10.547, 1.41], [1.412, 9.821, 2.275], [8.339, 5.352, 10.223], [9.04, 2.517, 9.191], [3.839, 8.895, 5.09], [1.758, 6.035, 6.607], [9.532, 0.128, 1.533], [2.635, 6.633, 2.886], [4.344, 0.907, 6.105], [4.593, 3.993, 5.087], [9.835, 3.855, 1.759], [2.517, 8.265, 9.66]], "O": [[9.46, 9.768, 9.069], [4.212, 6.512, 10.178], [0.737, 0.481, 1.26], [1.52, 9.515, 8.47], [5.756, 8.913, 2.318], [9.006, 7.371, 9.955], [4.574, 4.328, 0.776], [4.128, 9.184, 9.082], [10.669, 2.643, 8.01], [4.626, 6.741, 1.649], [1.391, 6.015, 4.478], [3.591, 4.743, 3.325], [6.639, 5.943, 0.1], [0.449, 10.276, 6.098], [4.447, 2.113, 9.501], [10.072, 7.851, 7.374], [10.041, 1.231, 10.65], [10.706, 10.446, 3.533], [7.076, 1.252, 4.99], [4.229, 4.373, 8.576], [4.417, 7.235, 3.933], [5.419, 1.283, 2.323], [2.204, 5.294, 1.395], [0.518, 3.101, 0.959], [6.975, 6.695, 3.159], [8.938, 3.543, 10.956], [9.68, 4.802, 8.758], [1.953, 8.087, 6.21], [1.491, 4.552, 8.295], [3.014, 0.061, 2.578], [0.421, 7.676, 9.646], [7.844, 3.979, 2.316], [10.938, 5.053, 6.433], [7.744, 0.153, 2.537], [5.318, 2.751, 6.543], [1.68, 1.747, 9.972], [5.746, 6.405, 8.008], [0.455, 7.061, 2.55], [9.963, 7.265, 4.836], [9.652, 1.084, 5.473], [6.135, 5.472, 5.55], [5.371, 0.342, 7.841], [7.778, 7.23, 6.344], [10.353, 9.206, 1.293], [7.253, 3.803, 9.224], [5.281, 8.087, 6.173], [3.392, 5.233, 6.065], [3.867, 2.07, 4.353], [6.829, 9.477, 8.946], [8.447, 3.32, 4.896], [8.004, 10.234, 0.29], [2.396, 8.62, 3.551], [9.356, 1.969, 2.44], [3.031, 10.292, 6.435], [9.01, 9.52, 5.514], [7.684, 0.967, 9.374], [2.927, 6.8, 8.227], [9.692, 5.762, 0.831], [3.076, 2.564, 1.909], [9.877, 5.1, 3.496], [6.069, 3.68, 3.798], [5.369, 10.77, 10.616], [4.784, 10.505, 4.678], [2.839, 1.921, 7.012], [8.014, 2.252, 7.323], [1.922, 8.374, 0.736]], "Si": [[3.307, 4.148, 1.801], [9.156, 7.998, 6.025], [5.097, 5.806, 0.39], [8.024, 10.351, 9.618], [9.961, 8.212, 8.945], [10.194, 10.592, 5.097], [6.196, 6.824, 6.495], [4.303, 5.953, 8.613], [1.648, 9.572, 6.88], [8.313, 1.958, 5.786], [5.354, 10.218, 9.08], [3.823, 1.434, 2.823], [10.9, 4.237, 7.831], [5.6, 7.405, 2.818], [10.85, 6.314, 3.906], [0.62, 1.699, 0.173]]}}, "run_times": ["melt and quench on the learned potential PET-MAD-S 1.6 (with VASP's single points, to correct its pressure), 4 runs (99 atoms): 6,140 to 6,801 s each on 4 vCPUs (AMD EPYC, Intel Xeon).", "r²SCAN+rVV10 relaxation in VASP, 6 runs (99 to 102 atoms): 337 to 802 s each on 16 vCPUs (AMD EPYC, Intel Xeon).", "r²SCAN response to a field in VASP, 4 runs (99 to 102 atoms): 1,371 to 2,263 s each on 16 vCPUs (AMD EPYC, Intel Xeon).", "r²SCAN+rVV10 force constants in VASP, 4 runs (99 to 102 atoms): 506 to 2,934 s each on 16 vCPUs (AMD EPYC, Intel Xeon).", "r²SCAN+rVV10 elastic constants in VASP, 6 runs (99 to 102 atoms): 778 to 1,465 s each on 16 vCPUs (AMD EPYC, Intel Xeon).", "HSE06 levels in VASP, 4 runs (99 to 102 atoms): 121 to 288 s each on 16 vCPUs (AMD EPYC, Intel Xeon).", "r²SCAN optical spectrum in VASP, 4 runs (99 to 102 atoms): 533 to 899 s each on 16 vCPUs (AMD EPYC, Intel Xeon).", "r²SCAN response to a field in VASP (again, by damped steps, as the Born charges had missed their sum rule) (99 atoms): 1,471 s on 16 vCPUs (Intel Xeon).", "melt and quench on the learned potential PET-MAD-S 1.6, 2 runs (102 atoms): 4,410 to 4,995 s each on 4 vCPUs (AMD EPYC, Intel Xeon)."]}